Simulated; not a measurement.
{"material": "amorphous Al₀.₅Sc₀.₅O₀.₉₁N₀.₃₉ on 4H-SiC", "family": "amorphous insulators on GaN and silicon carbide", "design": {"channel": "4H-SiC", "host": "Al", "guest": "Sc", "share": 0.5, "nitrogen": 0.3}, "what": "one periodic stack of amorphous Al₀.₅Sc₀.₅O₀.₉₁N₀.₃₉ and 4H-SiC(0001), with two interfaces", "formula": "Al24Sc24C120H24N22O51Si120", "method": "Quenched from the melt with the learned potential PET-MAD, and partly relaxed in r²SCAN with the channel's inner planes held. The barriers use this stack's line-up, HSE06 edges for the channel, and dielectric-dependent PBE0 edges for the vibrating glass. The channel is two mirrored halves, whose backs are capped with hydrogen and face each other across a gap.", "check_against_measurements": {"summary": "Barriers for holes were compared with 18 photoemission values from three groups, mostly of simple oxides on GaN. A change of insulator within one group's values was 0.63 eV off, against 1.03 eV for predicting no change, but among the metal oxides alone it was hardly better than predicting no change. Barriers for electrons failed the same check (1.6 eV off, no better than no change), and oxynitrides, the interface's own dipole and the other properties are unchecked.", "properties": {"barrier for holes": {"bar": "missed, with an error in a change of 0.63 eV, where 0.5 was allowed and predicting no change gives 1.03", "least_change_taken_as_resolved": "0.65 eV"}}, "failed": {"barrier for electrons": "an error in a change of 1.63 eV, against a bar of 0.50 and 1.60 for predicting no change"}}, "known_limit": "Against 12 measured cases on GaN and SiC, ten of this method's conduction edges were within about 0.8 eV, as often high as low. MgO's was about 3 eV too low, and that of an oxide of Al and Ti 1.5 eV too high. So a change in the barrier for electrons between insulators was no better than predicting none.", "caveats": ["By our own rule, a cell is partly crystallised if its cations' strongest Bragg peak is over half a perfect crystal's. Glassy ones have 0.15 to 0.4 of it, and some lie between.", "The hybrid's gaps of these glasses can miss those of real films by about 2 eV either way. Silica's is 9.9 eV against a measured 8.9 (Afanas'ev and Stesmans, 2000), and MgO's barriers on GaN are 2.3 eV for holes and 0.1 for electrons, against a measured 1.2 and 2.8 (Supardan and colleagues, 2019)."], "against_photoemission": "This very pair wasn't compared. In the check's Al₂O₃ on 4H-SiC, the insulator's conduction edge over the channel's valence edge is 0.82 eV below one group's measured value, and the barrier for holes is 0.71 eV above one group's measured value. In the check's Al₂Hf₂O₇ on 4H-SiC, the insulator's conduction edge over the channel's valence edge is 0.24 eV below one group's measured value, and the barrier for holes is 1.01 eV above one group's measured value. Nitrogen moves the valence edge, and this design may miss by another amount.", "quench_ps": 13.8, "partly_crystallised": false, "strongest_bragg_peak_of_the_cations": 0.403, "barriers_ev": {"electrons": 0.758, "holes": 0.99}, "r2scan_gap_at_one_k_point_ev": 1.987, "largest_force_left_ev_angstrom": 0.029, "structure_from_learned_potential": {"lattice_angstrom": [[9.228, 5.328, 0.0], [-9.228, 5.328, 0.0], [0.0, 0.0, 45.602]], "sites_fractional": [["Si", 0.0043, 0.5052, 0.6017], ["Si", 0.1706, 0.8401, 0.6011], ["Si", 0.0062, 0.0044, 0.5995], ["Si", 0.1662, 0.3389, 0.6023], ["Si", 0.3374, 0.6727, 0.602], ["Si", 0.3361, 0.1713, 0.6011], ["Si", 0.4996, 0.5057, 0.6037], ["Si", 0.6621, 0.834, 0.6011], ["Si", 0.5008, 0.0045, 0.6015], ["Si", 0.6669, 0.3398, 0.6017], ["Si", 0.8366, 0.6744, 0.601], ["Si", 0.8339, 0.1764, 0.5992], ["C", 0.1703, 0.6722, 0.5883], ["C", 0.3346, 0.0048, 0.5869], ["C", 0.1695, 0.1724, 0.5874], ["C", 0.3344, 0.5052, 0.5879], ["C", 0.5005, 0.837, 0.587], ["C", 0.5, 0.3393, 0.5878], ["C", 0.6676, 0.6703, 0.5881], ["C", 0.8341, 0.0034, 0.5886], ["C", 0.6661, 0.1719, 0.5866], ["C", 0.837, 0.5065, 0.5879], ["C", 0.0032, 0.8372, 0.5868], ["C", 0.0018, 0.3394, 0.5868], ["Si", 0.1675, 0.6675, 0.5462], ["Si", 0.3337, 0.0009, 0.5458], ["Si", 0.1677, 0.1681, 0.5458], ["Si", 0.3336, 0.5008, 0.5464], ["Si", 0.4997, 0.8334, 0.5458], ["Si", 0.4997, 0.3344, 0.5463], ["Si", 0.6661, 0.6666, 0.5462], ["Si", 0.833, 0.0002, 0.546], ["Si", 0.6661, 0.1676, 0.5457], ["Si", 0.8339, 0.5009, 0.5461], ["Si", 0.0007, 0.8337, 0.5455], ["Si", 0.0006, 0.3349, 0.5456], ["C", 0.1667, 0.5, 0.532], ["C", 0.3333, 0.8333, 0.532], ["C", 0.1667, 1.0, 0.532], ["C", 0.3333, 0.3333, 0.532], ["C", 0.5, 0.6667, 0.532], ["C", 0.5, 0.1667, 0.532], ["C", 0.6667, 0.5, 0.532], ["C", 0.8333, 0.8333, 0.532], ["C", 0.6667, 1.0, 0.532], ["C", 0.8333, 0.3333, 0.532], ["C", 0.0, 0.6667, 0.532], ["C", 0.0, 0.1667, 0.532], ["Si", 0.1667, 0.5, 0.4905], ["Si", 0.3333, 0.8333, 0.4905], ["Si", 0.1667, 1.0, 0.4905], ["Si", 0.3333, 0.3333, 0.4905], ["Si", 0.5, 0.6667, 0.4905], ["Si", 0.5, 0.1667, 0.4905], ["Si", 0.6667, 0.5, 0.4905], ["Si", 0.8333, 0.8333, 0.4905], ["Si", 0.6667, 1.0, 0.4905], ["Si", 0.8333, 0.3333, 0.4905], ["Si", 0.0, 0.6667, 0.4905], ["Si", 0.0, 0.1667, 0.4905], ["C", 0.1667, 0.6667, 0.4767], ["C", 0.3333, 0.0, 0.4767], ["C", 0.1667, 0.1667, 0.4767], ["C", 0.3333, 0.5, 0.4767], ["C", 0.5, 0.8333, 0.4767], ["C", 0.5, 0.3333, 0.4767], ["C", 0.6667, 0.6667, 0.4767], ["C", 0.8333, 0.0, 0.4767], ["C", 0.6667, 0.1667, 0.4767], ["C", 0.8333, 0.5, 0.4767], ["C", 0.0, 0.8333, 0.4767], ["C", 0.0, 0.3333, 0.4767], ["Si", 0.1667, 0.6667, 0.4353], ["Si", 0.3333, 0.0, 0.4353], ["Si", 0.1667, 0.1667, 0.4353], ["Si", 0.3333, 0.5, 0.4353], ["Si", 0.5, 0.8333, 0.4353], ["Si", 0.5, 0.3333, 0.4353], ["Si", 0.6667, 0.6667, 0.4353], ["Si", 0.8333, 0.0, 0.4353], ["Si", 0.6667, 0.1667, 0.4353], ["Si", 0.8333, 0.5, 0.4353], ["Si", 0.0, 0.8333, 0.4353], ["Si", 0.0, 0.3333, 0.4353], ["C", 1.0, 0.5, 0.4216], ["C", 0.1667, 0.8333, 0.4216], ["C", 0.0, 0.0, 0.4216], ["C", 0.1667, 0.3333, 0.4216], ["C", 0.3333, 0.6667, 0.4216], ["C", 0.3333, 0.1667, 0.4216], ["C", 0.5, 0.5, 0.4216], ["C", 0.6667, 0.8333, 0.4216], ["C", 0.5, 1.0, 0.4216], ["C", 0.6667, 0.3333, 0.4216], ["C", 0.8333, 0.6667, 0.4216], ["C", 0.8333, 0.1667, 0.4216], ["Si", 1.0, 0.5, 0.3801], ["Si", 0.1667, 0.8333, 0.3801], ["Si", 0.0, 0.0, 0.3801], ["Si", 0.1667, 0.3333, 0.3801], ["Si", 0.3333, 0.6667, 0.3801], ["Si", 0.3333, 0.1667, 0.3801], ["Si", 0.5, 0.5, 0.3801], ["Si", 0.6667, 0.8333, 0.3801], ["Si", 0.5, 1.0, 0.3801], ["Si", 0.6667, 0.3333, 0.3801], ["Si", 0.8333, 0.6667, 0.3801], ["Si", 0.8333, 0.1667, 0.3801], ["C", 0.1667, 0.6667, 0.3663], ["C", 0.3333, 0.0, 0.3663], ["C", 0.1667, 0.1667, 0.3663], ["C", 0.3333, 0.5, 0.3663], ["C", 0.5, 0.8333, 0.3663], ["C", 0.5, 0.3333, 0.3663], ["C", 0.6667, 0.6667, 0.3663], ["C", 0.8333, 0.0, 0.3663], ["C", 0.6667, 0.1667, 0.3663], ["C", 0.8333, 0.5, 0.3663], ["C", 0.0, 0.8333, 0.3663], ["C", 0.0, 0.3333, 0.3663], ["H", 0.1667, 0.6667, 0.3428], ["H", 0.3333, 0.0, 0.3428], ["H", 0.1667, 0.1667, 0.3428], ["H", 0.3333, 0.5, 0.3428], ["H", 0.5, 0.8333, 0.3428], ["H", 0.5, 0.3333, 0.3428], ["H", 0.6667, 0.6667, 0.3428], ["H", 0.8333, 0.0, 0.3428], ["H", 0.6667, 0.1667, 0.3428], ["H", 0.8333, 0.5, 0.3428], ["H", 0.0, 0.8333, 0.3428], ["H", 0.0, 0.3333, 0.3428], ["Si", 0.9973, 0.5002, 0.0014], ["Si", 0.1673, 0.8385, 0.9984], ["Si", 0.0007, 0.0037, 0.9994], ["Si", 0.1642, 0.3318, 0.9999], ["Si", 0.3254, 0.659, 0.9966], ["Si", 0.3413, 0.172, 0.9997], ["Si", 0.5026, 0.5, 0.9998], ["Si", 0.6677, 0.831, 0.9999], ["Si", 0.4985, 0.9965, 0.002], ["Si", 0.671, 0.3369, 0.0017], ["Si", 0.8359, 0.6712, 0.003], ["Si", 0.8342, 0.1665, 0.0008], ["C", 0.1661, 0.6688, 0.0126], ["C", 0.3345, 0.0021, 0.0138], ["C", 0.1702, 0.168, 0.0125], ["C", 0.333, 0.4982, 0.0124], ["C", 0.497, 0.8276, 0.0124], ["C", 0.5043, 0.3359, 0.0145], ["C", 0.6662, 0.667, 0.0147], ["C", 0.8327, 0.9998, 0.0138], ["C", 0.6671, 0.1671, 0.0136], ["C", 0.8338, 0.5021, 0.0151], ["C", 0.0024, 0.8385, 0.0139], ["C", 0.9995, 0.3331, 0.0147], ["Si", 0.1672, 0.6675, 0.0546], ["Si", 0.333, 0.0002, 0.0552], ["Si", 0.1673, 0.1669, 0.0548], ["Si", 0.3332, 0.5, 0.0546], ["Si", 0.4988, 0.8313, 0.0547], ["Si", 0.5006, 0.3338, 0.0556], ["Si", 0.6661, 0.6668, 0.0557], ["Si", 0.8333, 0.9997, 0.0553], ["Si", 0.6668, 0.1668, 0.0556], ["Si", 0.8334, 0.5003, 0.0561], ["Si", 0.0008, 0.8348, 0.0553], ["Si", 0.0002, 0.3332, 0.0556], ["C", 0.1667, 0.5, 0.0689], ["C", 0.3333, 0.8333, 0.0689], ["C", 0.1667, 1.0, 0.0689], ["C", 0.3333, 0.3333, 0.0689], ["C", 0.5, 0.6667, 0.0689], ["C", 0.5, 0.1667, 0.0689], ["C", 0.6667, 0.5, 0.0689], ["C", 0.8333, 0.8333, 0.0689], ["C", 0.6667, 1.0, 0.0689], ["C", 0.8333, 0.3333, 0.0689], ["C", 0.0, 0.6667, 0.0689], ["C", 0.0, 0.1667, 0.0689], ["Si", 0.1667, 0.5, 0.1104], ["Si", 0.3333, 0.8333, 0.1104], ["Si", 0.1667, 1.0, 0.1104], ["Si", 0.3333, 0.3333, 0.1104], ["Si", 0.5, 0.6667, 0.1104], ["Si", 0.5, 0.1667, 0.1104], ["Si", 0.6667, 0.5, 0.1104], ["Si", 0.8333, 0.8333, 0.1104], ["Si", 0.6667, 1.0, 0.1104], ["Si", 0.8333, 0.3333, 0.1104], ["Si", 0.0, 0.6667, 0.1104], ["Si", 0.0, 0.1667, 0.1104], ["C", 0.1667, 0.6667, 0.1243], ["C", 0.3333, 0.0, 0.1243], ["C", 0.1667, 0.1667, 0.1243], ["C", 0.3333, 0.5, 0.1243], ["C", 0.5, 0.8333, 0.1243], ["C", 0.5, 0.3333, 0.1243], ["C", 0.6667, 0.6667, 0.1243], ["C", 0.8333, 0.0, 0.1243], ["C", 0.6667, 0.1667, 0.1243], ["C", 0.8333, 0.5, 0.1243], ["C", 0.0, 0.8333, 0.1243], ["C", 0.0, 0.3333, 0.1243], ["Si", 0.1667, 0.6667, 0.1657], ["Si", 0.3333, 0.0, 0.1657], ["Si", 0.1667, 0.1667, 0.1657], ["Si", 0.3333, 0.5, 0.1657], ["Si", 0.5, 0.8333, 0.1657], ["Si", 0.5, 0.3333, 0.1657], ["Si", 0.6667, 0.6667, 0.1657], ["Si", 0.8333, 0.0, 0.1657], ["Si", 0.6667, 0.1667, 0.1657], ["Si", 0.8333, 0.5, 0.1657], ["Si", 0.0, 0.8333, 0.1657], ["Si", 0.0, 0.3333, 0.1657], ["C", 1.0, 0.5, 0.1793], ["C", 0.1667, 0.8333, 0.1793], ["C", 0.0, 0.0, 0.1793], ["C", 0.1667, 0.3333, 0.1793], ["C", 0.3333, 0.6667, 0.1793], ["C", 0.3333, 0.1667, 0.1793], ["C", 0.5, 0.5, 0.1793], ["C", 0.6667, 0.8333, 0.1793], ["C", 0.5, 1.0, 0.1793], ["C", 0.6667, 0.3333, 0.1793], ["C", 0.8333, 0.6667, 0.1793], ["C", 0.8333, 0.1667, 0.1793], ["Si", 1.0, 0.5, 0.2209], ["Si", 0.1667, 0.8333, 0.2209], ["Si", 0.0, 0.0, 0.2209], ["Si", 0.1667, 0.3333, 0.2209], ["Si", 0.3333, 0.6667, 0.2209], ["Si", 0.3333, 0.1667, 0.2209], ["Si", 0.5, 0.5, 0.2209], ["Si", 0.6667, 0.8333, 0.2209], ["Si", 0.5, 1.0, 0.2209], ["Si", 0.6667, 0.3333, 0.2209], ["Si", 0.8333, 0.6667, 0.2209], ["Si", 0.8333, 0.1667, 0.2209], ["C", 0.1667, 0.6667, 0.2347], ["C", 0.3333, 0.0, 0.2347], ["C", 0.1667, 0.1667, 0.2347], ["C", 0.3333, 0.5, 0.2347], ["C", 0.5, 0.8333, 0.2347], ["C", 0.5, 0.3333, 0.2347], ["C", 0.6667, 0.6667, 0.2347], ["C", 0.8333, 0.0, 0.2347], ["C", 0.6667, 0.1667, 0.2347], ["C", 0.8333, 0.5, 0.2347], ["C", 0.0, 0.8333, 0.2347], ["C", 0.0, 0.3333, 0.2347], ["H", 0.1667, 0.6667, 0.2582], ["H", 0.3333, 0.0, 0.2582], ["H", 0.1667, 0.1667, 0.2582], ["H", 0.3333, 0.5, 0.2582], ["H", 0.5, 0.8333, 0.2582], ["H", 0.5, 0.3333, 0.2582], ["H", 0.6667, 0.6667, 0.2582], ["H", 0.8333, 0.0, 0.2582], ["H", 0.6667, 0.1667, 0.2582], ["H", 0.8333, 0.5, 0.2582], ["H", 0.0, 0.8333, 0.2582], ["H", 0.0, 0.3333, 0.2582], ["Sc", 0.3854, 0.4908, 0.8472], ["Al", 0.4974, 0.0413, 0.894], ["O", 0.9664, 0.5909, 0.8084], ["N", 0.8001, 0.7393, 0.7892], ["N", 0.1617, 0.3433, 0.6393], ["O", 0.5108, 0.4401, 0.8108], ["Sc", 0.1051, 0.9274, 0.726], ["O", 0.6678, 0.8237, 0.9635], ["N", 0.7341, 0.5833, 0.9135], ["O", 0.8601, 0.0102, 0.916], ["O", 0.2386, 0.4739, 0.8814], ["N", 0.9835, 0.3393, 0.9194], ["Sc", 0.9407, 0.6439, 0.8936], ["Al", 0.1723, 0.883, 0.9251], ["Sc", 0.1683, 0.6101, 0.8235], ["N", 0.44, 0.5932, 0.7529], ["O", 0.9908, 0.015, 0.9636], ["Sc", 0.7147, 0.3931, 0.7231], ["Al", 0.5219, 0.7645, 0.7321], ["Al", 0.6269, 0.5409, 0.8801], ["O", 0.3548, 0.7377, 0.8471], ["Al", 0.8616, 0.4726, 0.8371], ["N", 0.6694, 0.3496, 0.6386], ["Sc", 0.7681, 0.73, 0.8327], ["O", 0.7977, 0.5276, 0.7555], ["O", 0.6205, 0.1824, 0.7362], ["Al", 0.0385, 0.3679, 0.8796], ["Sc", 0.9941, 0.0275, 0.885], ["Al", 0.3389, 0.0075, 0.6607], ["N", 0.0065, 0.858, 0.9057], ["Sc", 0.8407, 0.0055, 0.7135], ["O", 0.5274, 0.3769, 0.7433], ["Al", 0.0034, 0.8449, 0.663], ["Sc", 0.6654, 0.6822, 0.6714], ["O", 0.2469, 0.4761, 0.8158], ["O", 0.3085, 0.0286, 0.74], ["O", 0.172, 0.994, 0.682], ["O", 0.1404, 0.7072, 0.9131], ["O", 0.8366, 0.1703, 0.9644], ["Sc", 0.2807, 0.4403, 0.7209], ["O", 0.8299, 0.6685, 0.9671], ["N", 0.4934, 0.998, 0.6382], ["N", 0.1523, 0.3635, 0.7579], ["N", 0.5857, 0.6748, 0.8597], ["Al", 0.6841, 0.5142, 0.9495], ["O", 0.4464, 0.8772, 0.7388], ["N", 0.4533, 0.0799, 0.7997], ["O", 0.5109, 0.711, 0.6924], ["N", 0.3092, 0.6413, 0.9585], ["O", 0.3329, 0.3503, 0.6868], ["Al", 0.512, 0.0243, 0.7117], ["Al", 0.0409, 0.1834, 0.7671], ["O", 0.014, 0.5118, 0.6383], ["Al", 0.5419, 0.8233, 0.8608], ["O", 0.4873, 0.1518, 0.6852], ["O", 0.3344, 0.1625, 0.638], ["Al", 0.8397, 0.9072, 0.7711], ["Al", 0.8641, 0.0689, 0.833], ["Sc", 0.3088, 0.8764, 0.7695], ["O", 0.171, 0.8495, 0.6377], ["O", 0.2526, 0.6791, 0.7842], ["Sc", 0.4701, 0.1882, 0.7607], ["Sc", 0.5037, 0.3456, 0.6646], ["O", 0.8358, 0.1852, 0.6353], ["Al", 0.477, 0.1243, 0.9454], ["O", 0.8496, 0.6937, 0.6376], ["Al", 0.9959, 0.1693, 0.9386], ["N", 0.6572, 0.006, 0.6885], ["Al", 0.5898, 0.0948, 0.8258], ["Al", 0.2804, 0.5273, 0.7774], ["O", 0.6995, 0.8732, 0.7466], ["Al", 0.1271, 0.4788, 0.9463], ["Sc", 0.5057, 0.2785, 0.8345], ["O", 0.3742, 0.1888, 0.964], ["O", 0.0862, 0.7936, 0.76], ["Sc", 0.8486, 0.832, 0.9356], ["N", 0.1913, 0.5093, 0.6877], ["O", 0.6858, 0.3484, 0.9637], ["O", 0.5084, 0.1034, 0.8591], ["O", 0.6506, 0.8342, 0.6382], ["N", 0.487, 0.8598, 0.8981], ["N", 0.4947, 0.5155, 0.6414], ["N", 0.0157, 0.5172, 0.8626], ["Al", 0.3199, 0.4969, 0.6585], ["O", 0.8963, 0.9313, 0.8461], ["O", 0.3459, 0.6775, 0.6393], ["Sc", 0.3409, 0.2482, 0.9106], ["O", 0.5233, 0.4939, 0.9643], ["O", 0.3542, 0.8683, 0.6842], ["O", 0.6336, 0.1772, 0.9209], ["O", 0.8518, 0.3604, 0.6863], ["O", 0.6785, 0.5044, 0.6887], ["O", 0.7822, 0.57, 0.8556], ["Sc", 0.2676, 0.6733, 0.8872], ["Sc", 0.5958, 0.5436, 0.77], ["N", 0.9866, 0.173, 0.6857], ["N", 0.8568, 0.8622, 0.6853], ["Sc", 0.6724, 0.1778, 0.6618], ["O", 0.011, 0.7008, 0.6841], ["O", 0.9834, 0.4837, 0.9657], ["N", 0.4559, 0.364, 0.8732], ["O", 0.7146, 0.2983, 0.8284], ["O", 0.0118, 0.9984, 0.6361], ["O", 0.9682, 0.2015, 0.8593], ["Sc", 0.496, 0.818, 0.9426], ["Al", 0.8084, 0.2854, 0.9394], ["O", 0.1405, 0.188, 0.912], ["Sc", 0.1796, 0.679, 0.6706], ["Sc", 0.1617, 0.1781, 0.6668], ["Al", 0.508, 0.8586, 0.6638], ["O", 0.6663, 0.9842, 0.8372], ["O", 0.141, 0.3266, 0.9637], ["Sc", 0.8446, 0.5155, 0.6617], ["Sc", 0.8411, 0.015, 0.6556], ["Al", 0.9251, 0.6667, 0.7774], ["N", 0.3483, 0.0501, 0.9143], ["Al", 0.0203, 0.3511, 0.6709], ["N", 0.997, 0.0211, 0.7469], ["O", 0.4976, 0.9937, 0.9655], ["O", 0.901, 0.0823, 0.7948], ["O", 0.1681, 0.8607, 0.9635]]}, "structure_after_r2scan": {"lattice_angstrom": [[9.228, 5.328, 0.0], [-9.228, 5.328, 0.0], [0.0, 0.0, 45.602]], "sites_fractional": [["Si", 0.0029, 0.5026, 0.6015], ["Si", 0.169, 0.8368, 0.6007], ["Si", 0.004, 0.0008, 0.5995], ["Si", 0.1641, 0.3351, 0.6023], ["Si", 0.3359, 0.669, 0.6017], ["Si", 0.3345, 0.1671, 0.6008], ["Si", 0.4979, 0.5017, 0.6034], ["Si", 0.6612, 0.8305, 0.6007], ["Si", 0.499, 0.0002, 0.6011], ["Si", 0.6664, 0.3364, 0.6016], ["Si", 0.8354, 0.6707, 0.6008], ["Si", 0.8334, 0.1729, 0.5993], ["C", 0.1693, 0.6694, 0.5881], ["C", 0.3334, 0.0015, 0.5867], ["C", 0.1679, 0.1691, 0.5874], ["C", 0.3326, 0.5017, 0.5879], ["C", 0.4994, 0.8335, 0.5868], ["C", 0.499, 0.3357, 0.5877], ["C", 0.6667, 0.6671, 0.588], ["C", 0.833, 0.0005, 0.5884], ["C", 0.6656, 0.1685, 0.5867], ["C", 0.836, 0.5037, 0.5878], ["C", 0.0016, 0.8343, 0.5867], ["C", 0.0005, 0.3366, 0.5868], ["Si", 0.1673, 0.667, 0.5461], ["Si", 0.3334, 0.0004, 0.5457], ["Si", 0.1674, 0.1675, 0.5459], ["Si", 0.3333, 0.5002, 0.5464], ["Si", 0.4996, 0.8328, 0.5457], ["Si", 0.4995, 0.3338, 0.5463], ["Si", 0.6661, 0.6661, 0.5462], ["Si", 0.8329, 0.9997, 0.546], ["Si", 0.6661, 0.1671, 0.5458], ["Si", 0.8338, 0.5004, 0.5461], ["Si", 0.0005, 0.8332, 0.5455], ["Si", 0.0003, 0.3344, 0.5457], ["C", 0.1667, 0.5, 0.532], ["C", 0.3333, 0.8333, 0.532], ["C", 0.1667, 1.0, 0.532], ["C", 0.3333, 0.3333, 0.532], ["C", 0.5, 0.6667, 0.532], ["C", 0.5, 0.1667, 0.532], ["C", 0.6667, 0.5, 0.532], ["C", 0.8333, 0.8333, 0.532], ["C", 0.6667, 1.0, 0.532], ["C", 0.8333, 0.3333, 0.532], ["C", 0.0, 0.6667, 0.532], ["C", 0.0, 0.1667, 0.532], ["Si", 0.1667, 0.5, 0.4905], ["Si", 0.3333, 0.8333, 0.4905], ["Si", 0.1667, 1.0, 0.4905], ["Si", 0.3333, 0.3333, 0.4905], ["Si", 0.5, 0.6667, 0.4905], ["Si", 0.5, 0.1667, 0.4905], ["Si", 0.6667, 0.5, 0.4905], ["Si", 0.8333, 0.8333, 0.4905], ["Si", 0.6667, 1.0, 0.4905], ["Si", 0.8333, 0.3333, 0.4905], ["Si", 0.0, 0.6667, 0.4905], ["Si", 0.0, 0.1667, 0.4905], ["C", 0.1667, 0.6667, 0.4767], ["C", 0.3333, 0.0, 0.4767], ["C", 0.1667, 0.1667, 0.4767], ["C", 0.3333, 0.5, 0.4767], ["C", 0.5, 0.8333, 0.4767], ["C", 0.5, 0.3333, 0.4767], ["C", 0.6667, 0.6667, 0.4767], ["C", 0.8333, 0.0, 0.4767], ["C", 0.6667, 0.1667, 0.4767], ["C", 0.8333, 0.5, 0.4767], ["C", 0.0, 0.8333, 0.4767], ["C", 0.0, 0.3333, 0.4767], ["Si", 0.1667, 0.6667, 0.4353], ["Si", 0.3333, 0.0, 0.4353], ["Si", 0.1667, 0.1667, 0.4353], ["Si", 0.3333, 0.5, 0.4353], ["Si", 0.5, 0.8333, 0.4353], ["Si", 0.5, 0.3333, 0.4353], ["Si", 0.6667, 0.6667, 0.4353], ["Si", 0.8333, 0.0, 0.4353], ["Si", 0.6667, 0.1667, 0.4353], ["Si", 0.8333, 0.5, 0.4353], ["Si", 0.0, 0.8333, 0.4353], ["Si", 0.0, 0.3333, 0.4353], ["C", 1.0, 0.5, 0.4216], ["C", 0.1667, 0.8333, 0.4216], ["C", 0.0, 0.0, 0.4216], ["C", 0.1667, 0.3333, 0.4216], ["C", 0.3333, 0.6667, 0.4216], ["C", 0.3333, 0.1667, 0.4216], ["C", 0.5, 0.5, 0.4216], ["C", 0.6667, 0.8333, 0.4216], ["C", 0.5, 1.0, 0.4216], ["C", 0.6667, 0.3333, 0.4216], ["C", 0.8333, 0.6667, 0.4216], ["C", 0.8333, 0.1667, 0.4216], ["Si", 1.0, 0.5, 0.3801], ["Si", 0.1667, 0.8333, 0.3801], ["Si", 0.0, 0.0, 0.3801], ["Si", 0.1667, 0.3333, 0.3801], ["Si", 0.3333, 0.6667, 0.3801], ["Si", 0.3333, 0.1667, 0.3801], ["Si", 0.5, 0.5, 0.3801], ["Si", 0.6667, 0.8333, 0.3801], ["Si", 0.5, 1.0, 0.3801], ["Si", 0.6667, 0.3333, 0.3801], ["Si", 0.8333, 0.6667, 0.3801], ["Si", 0.8333, 0.1667, 0.3801], ["C", 0.1667, 0.6667, 0.3663], ["C", 0.3333, 0.0, 0.3663], ["C", 0.1667, 0.1667, 0.3663], ["C", 0.3333, 0.5, 0.3663], ["C", 0.5, 0.8333, 0.3663], ["C", 0.5, 0.3333, 0.3663], ["C", 0.6667, 0.6667, 0.3663], ["C", 0.8333, 0.0, 0.3663], ["C", 0.6667, 0.1667, 0.3663], ["C", 0.8333, 0.5, 0.3663], ["C", 0.0, 0.8333, 0.3663], ["C", 0.0, 0.3333, 0.3663], ["H", 0.1667, 0.6667, 0.3428], ["H", 0.3333, 0.0, 0.3428], ["H", 0.1667, 0.1667, 0.3428], ["H", 0.3333, 0.5, 0.3428], ["H", 0.5, 0.8333, 0.3428], ["H", 0.5, 0.3333, 0.3428], ["H", 0.6667, 0.6667, 0.3428], ["H", 0.8333, 0.0, 0.3428], ["H", 0.6667, 0.1667, 0.3428], ["H", 0.8333, 0.5, 0.3428], ["H", 0.0, 0.8333, 0.3428], ["H", 0.0, 0.3333, 0.3428], ["Si", 0.9955, 0.4971, 0.0011], ["Si", 0.1649, 0.8346, 0.9982], ["Si", 0.9995, 0.0007, 0.9995], ["Si", 0.1628, 0.3287, 0.9997], ["Si", 0.3233, 0.6555, 0.9962], ["Si", 0.3401, 0.1686, 0.9992], ["Si", 0.5012, 0.4969, 0.9995], ["Si", 0.6664, 0.8284, 0.9997], ["Si", 0.4969, 0.993, 0.0017], ["Si", 0.6691, 0.3327, 0.0014], ["Si", 0.8338, 0.6672, 0.0025], ["Si", 0.8327, 0.1635, 0.0006], ["C", 0.1644, 0.666, 0.0125], ["C", 0.3328, 0.9988, 0.0135], ["C", 0.1693, 0.1654, 0.0123], ["C", 0.3317, 0.4955, 0.0122], ["C", 0.4959, 0.8251, 0.0123], ["C", 0.5025, 0.3327, 0.0142], ["C", 0.6651, 0.6644, 0.0145], ["C", 0.8317, 0.9973, 0.0137], ["C", 0.6655, 0.1637, 0.0135], ["C", 0.8322, 0.4989, 0.0149], ["C", 0.0004, 0.835, 0.0136], ["C", 0.9984, 0.3306, 0.0145], ["Si", 0.1668, 0.6669, 0.0544], ["Si", 0.3327, 0.9997, 0.055], ["Si", 0.1675, 0.1665, 0.0547], ["Si", 0.333, 0.4994, 0.0544], ["Si", 0.4984, 0.8306, 0.0546], ["Si", 0.5004, 0.3333, 0.0554], ["Si", 0.6659, 0.6663, 0.0555], ["Si", 0.8329, 0.9993, 0.0551], ["Si", 0.6665, 0.1664, 0.0554], ["Si", 0.8331, 0.4998, 0.0559], ["Si", 0.0004, 0.834, 0.0551], ["Si", 1.0, 0.3328, 0.0555], ["C", 0.1667, 0.5, 0.0689], ["C", 0.3333, 0.8333, 0.0689], ["C", 0.1667, 1.0, 0.0689], ["C", 0.3333, 0.3333, 0.0689], ["C", 0.5, 0.6667, 0.0689], ["C", 0.5, 0.1667, 0.0689], ["C", 0.6667, 0.5, 0.0689], ["C", 0.8333, 0.8333, 0.0689], ["C", 0.6667, 1.0, 0.0689], ["C", 0.8333, 0.3333, 0.0689], ["C", 0.0, 0.6667, 0.0689], ["C", 0.0, 0.1667, 0.0689], ["Si", 0.1667, 0.5, 0.1104], ["Si", 0.3333, 0.8333, 0.1104], ["Si", 0.1667, 1.0, 0.1104], ["Si", 0.3333, 0.3333, 0.1104], ["Si", 0.5, 0.6667, 0.1104], ["Si", 0.5, 0.1667, 0.1104], ["Si", 0.6667, 0.5, 0.1104], ["Si", 0.8333, 0.8333, 0.1104], ["Si", 0.6667, 1.0, 0.1104], ["Si", 0.8333, 0.3333, 0.1104], ["Si", 0.0, 0.6667, 0.1104], ["Si", 0.0, 0.1667, 0.1104], ["C", 0.1667, 0.6667, 0.1243], ["C", 0.3333, 0.0, 0.1243], ["C", 0.1667, 0.1667, 0.1243], ["C", 0.3333, 0.5, 0.1243], ["C", 0.5, 0.8333, 0.1243], ["C", 0.5, 0.3333, 0.1243], ["C", 0.6667, 0.6667, 0.1243], ["C", 0.8333, 0.0, 0.1243], ["C", 0.6667, 0.1667, 0.1243], ["C", 0.8333, 0.5, 0.1243], ["C", 0.0, 0.8333, 0.1243], ["C", 0.0, 0.3333, 0.1243], ["Si", 0.1667, 0.6667, 0.1657], ["Si", 0.3333, 0.0, 0.1657], ["Si", 0.1667, 0.1667, 0.1657], ["Si", 0.3333, 0.5, 0.1657], ["Si", 0.5, 0.8333, 0.1657], ["Si", 0.5, 0.3333, 0.1657], ["Si", 0.6667, 0.6667, 0.1657], ["Si", 0.8333, 0.0, 0.1657], ["Si", 0.6667, 0.1667, 0.1657], ["Si", 0.8333, 0.5, 0.1657], ["Si", 0.0, 0.8333, 0.1657], ["Si", 0.0, 0.3333, 0.1657], ["C", 1.0, 0.5, 0.1793], ["C", 0.1667, 0.8333, 0.1793], ["C", 0.0, 0.0, 0.1793], ["C", 0.1667, 0.3333, 0.1793], ["C", 0.3333, 0.6667, 0.1793], ["C", 0.3333, 0.1667, 0.1793], ["C", 0.5, 0.5, 0.1793], ["C", 0.6667, 0.8333, 0.1793], ["C", 0.5, 1.0, 0.1793], ["C", 0.6667, 0.3333, 0.1793], ["C", 0.8333, 0.6667, 0.1793], ["C", 0.8333, 0.1667, 0.1793], ["Si", 1.0, 0.5, 0.2209], ["Si", 0.1667, 0.8333, 0.2209], ["Si", 0.0, 0.0, 0.2209], ["Si", 0.1667, 0.3333, 0.2209], ["Si", 0.3333, 0.6667, 0.2209], ["Si", 0.3333, 0.1667, 0.2209], ["Si", 0.5, 0.5, 0.2209], ["Si", 0.6667, 0.8333, 0.2209], ["Si", 0.5, 1.0, 0.2209], ["Si", 0.6667, 0.3333, 0.2209], ["Si", 0.8333, 0.6667, 0.2209], ["Si", 0.8333, 0.1667, 0.2209], ["C", 0.1667, 0.6667, 0.2347], ["C", 0.3333, 0.0, 0.2347], ["C", 0.1667, 0.1667, 0.2347], ["C", 0.3333, 0.5, 0.2347], ["C", 0.5, 0.8333, 0.2347], ["C", 0.5, 0.3333, 0.2347], ["C", 0.6667, 0.6667, 0.2347], ["C", 0.8333, 0.0, 0.2347], ["C", 0.6667, 0.1667, 0.2347], ["C", 0.8333, 0.5, 0.2347], ["C", 0.0, 0.8333, 0.2347], ["C", 0.0, 0.3333, 0.2347], ["H", 0.1667, 0.6667, 0.2582], ["H", 0.3333, 0.0, 0.2582], ["H", 0.1667, 0.1667, 0.2582], ["H", 0.3333, 0.5, 0.2582], ["H", 0.5, 0.8333, 0.2582], ["H", 0.5, 0.3333, 0.2582], ["H", 0.6667, 0.6667, 0.2582], ["H", 0.8333, 0.0, 0.2582], ["H", 0.6667, 0.1667, 0.2582], ["H", 0.8333, 0.5, 0.2582], ["H", 0.0, 0.8333, 0.2582], ["H", 0.0, 0.3333, 0.2582], ["Sc", 0.3783, 0.4739, 0.8465], ["Al", 0.4936, 0.0293, 0.8936], ["O", 0.9583, 0.5734, 0.8081], ["N", 0.7918, 0.7196, 0.7893], ["N", 0.1569, 0.3366, 0.6394], ["O", 0.4961, 0.4162, 0.8099], ["Sc", 0.093, 0.9022, 0.7245], ["O", 0.6655, 0.8203, 0.9633], ["N", 0.7263, 0.5617, 0.9126], ["O", 0.8581, 0.0031, 0.9162], ["O", 0.2344, 0.4611, 0.8809], ["N", 0.98, 0.3317, 0.9192], ["Sc", 0.9325, 0.627, 0.8934], ["Al", 0.1676, 0.8709, 0.9248], ["Sc", 0.1613, 0.5931, 0.8229], ["N", 0.4315, 0.5753, 0.7526], ["O", 0.9904, 0.0111, 0.9635], ["Sc", 0.7026, 0.3744, 0.7227], ["Al", 0.5158, 0.7469, 0.7319], ["Al", 0.619, 0.5233, 0.8794], ["O", 0.3495, 0.7233, 0.8463], ["Al", 0.8545, 0.4555, 0.8368], ["N", 0.6687, 0.3441, 0.6385], ["Sc", 0.7663, 0.7171, 0.8328], ["O", 0.7851, 0.5088, 0.7552], ["O", 0.6107, 0.164, 0.7357], ["Al", 0.0343, 0.3552, 0.8794], ["Sc", 0.9907, 0.0172, 0.885], ["Al", 0.336, 0.0, 0.6603], ["N", 0.9995, 0.8445, 0.9055], ["Sc", 0.8388, 0.9935, 0.7136], ["O", 0.5157, 0.3572, 0.7425], ["Al", 0.0023, 0.8387, 0.6621], ["Sc", 0.6623, 0.6724, 0.671], ["O", 0.2369, 0.4565, 0.8155], ["O", 0.2979, 0.0059, 0.7391], ["O", 0.1704, 0.9868, 0.6813], ["O", 0.1356, 0.696, 0.9123], ["O", 0.8341, 0.1647, 0.9643], ["Sc", 0.2719, 0.4248, 0.7202], ["O", 0.8263, 0.6616, 0.9665], ["N", 0.4895, 0.9902, 0.6379], ["N", 0.1458, 0.3414, 0.7573], ["N", 0.5793, 0.6584, 0.8589], ["Al", 0.6804, 0.5061, 0.9494], ["O", 0.4409, 0.8601, 0.738], ["N", 0.4433, 0.0606, 0.7989], ["O", 0.5062, 0.6981, 0.692], ["N", 0.3061, 0.6368, 0.958], ["O", 0.3297, 0.3425, 0.686], ["Al", 0.5069, 0.0079, 0.711], ["Al", 0.0361, 0.1618, 0.7672], ["O", 0.0123, 0.5105, 0.6381], ["Al", 0.5365, 0.8081, 0.8601], ["O", 0.4855, 0.1441, 0.6849], ["O", 0.3327, 0.1563, 0.6376], ["Al", 0.8323, 0.8873, 0.7709], ["Al", 0.859, 0.0546, 0.8328], ["Sc", 0.2983, 0.8544, 0.7681], ["O", 0.1679, 0.8443, 0.6373], ["O", 0.2426, 0.6572, 0.7834], ["Sc", 0.4577, 0.1677, 0.7599], ["Sc", 0.5001, 0.3371, 0.6641], ["O", 0.8349, 0.1788, 0.6355], ["Al", 0.4733, 0.1141, 0.9448], ["O", 0.8485, 0.687, 0.6375], ["Al", 0.9937, 0.1636, 0.9386], ["N", 0.655, 0.9951, 0.6874], ["Al", 0.5813, 0.0772, 0.825], ["Al", 0.2711, 0.5057, 0.7771], ["O", 0.6936, 0.8552, 0.7461], ["Al", 0.1229, 0.4731, 0.9461], ["Sc", 0.4981, 0.2608, 0.8339], ["O", 0.374, 0.1829, 0.9633], ["O", 0.0752, 0.7695, 0.7587], ["Sc", 0.8495, 0.8299, 0.9367], ["N", 0.1866, 0.5002, 0.6875], ["O", 0.6837, 0.3417, 0.9635], ["O", 0.5007, 0.0861, 0.8584], ["O", 0.6482, 0.8267, 0.6378], ["N", 0.4825, 0.8464, 0.8975], ["N", 0.4911, 0.5074, 0.641], ["N", 0.0093, 0.5025, 0.8623], ["Al", 0.3178, 0.4889, 0.6585], ["O", 0.8927, 0.9186, 0.8464], ["O", 0.3444, 0.6722, 0.6392], ["Sc", 0.3379, 0.2373, 0.9111], ["O", 0.5215, 0.4905, 0.964], ["O", 0.353, 0.8613, 0.6839], ["O", 0.6301, 0.1681, 0.9204], ["O", 0.8482, 0.3503, 0.6859], ["O", 0.6746, 0.4943, 0.6885], ["O", 0.7752, 0.5531, 0.8552], ["Sc", 0.2627, 0.6599, 0.8866], ["Sc", 0.5855, 0.5227, 0.7697], ["N", 0.9841, 0.1636, 0.686], ["N", 0.8546, 0.8528, 0.685], ["Sc", 0.6686, 0.1698, 0.6613], ["O", 0.0108, 0.6972, 0.6843], ["O", 0.9807, 0.4793, 0.9654], ["N", 0.4478, 0.3463, 0.8727], ["O", 0.7072, 0.282, 0.8276], ["O", 0.0073, 0.9923, 0.6361], ["O", 0.9646, 0.1886, 0.859], ["Sc", 0.4926, 0.8118, 0.9423], ["Al", 0.8045, 0.2778, 0.9391], ["O", 0.1375, 0.1781, 0.9119], ["Sc", 0.1771, 0.6709, 0.6702], ["Sc", 0.1584, 0.169, 0.6663], ["Al", 0.5039, 0.848, 0.6629], ["O", 0.6609, 0.9686, 0.8365], ["O", 0.1388, 0.3219, 0.9634], ["Sc", 0.8429, 0.5089, 0.6623], ["Sc", 0.8348, 0.0065, 0.6563], ["Al", 0.9155, 0.6461, 0.7769], ["N", 0.3437, 0.037, 0.9137], ["Al", 0.0161, 0.3407, 0.671], ["N", 0.9904, 0.9995, 0.7468], ["O", 0.4949, 0.9867, 0.9653], ["O", 0.8956, 0.0632, 0.7947], ["O", 0.1632, 0.8527, 0.9632]]}, "definitions": "The barrier for holes is the channel's valence edge less the insulator's, and that for electrons is the insulator's conduction edge less the channel's. By our own rule, the glass's valence edge passes over one filled level for every 20 anions, which in oxides usually puts it 0.2 to 0.7 eV under the highest, and with nitrogen can put it further. Its conduction edge passes over up to as many empty levels that are spread over fewer than ten atoms.", "run_times": ["r²SCAN and HSE06 on the channel's crystal (8 atoms): 8 s on 16 vCPUs (Intel Xeon).", "melt, quench and vibrations of the glass with PET-MAD, 6 runs (120 atoms): 1,239 to 2,184 s each on 4 vCPUs (AMD EPYC, Intel Xeon).", "r²SCAN relaxation of the glass in the DFT code, 6 runs (120 atoms): 134 to 387 s each on 16 vCPUs (AMD EPYC).", "levels of the glass in the DFT code, once with HSE06 and twice with dielectric-dependent PBE0, 6 runs (120 atoms): 192 to 407 s each on 16 vCPUs (AMD EPYC).", "melt and quench of the insulator on the channel with PET-MAD, 10 runs (289 atoms): 749 to 1,303 s each on 16 vCPUs (AMD EPYC, Intel Xeon).", "r²SCAN relaxation of the stack in the DFT code, 10 runs (385 atoms): 165 to 836 s each on 16 vCPUs (AMD EPYC, Intel Xeon)."]}